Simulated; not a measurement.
{"formula": "Ga7AlAs8", "space_group": "F-43m", "property": "a dopant's or impurity's charge states, levels and formation energy", "of": {"defect": "Mn on Al's site"}, "series": ["Guests on Al's site in Ga7AlAs8 (F-43m)", "Mn on Al's site in different crystals"], "results": {"r²SCAN": {"method": {"name": "r²SCAN supercell at one k-point, searched from several starting structures in PBEsol, corrected for its size, and set against HSE06's band edges, with the energies of the states that are stable or nearly so from a larger supercell of 128 atoms at four k-points", "program": "VASP 6.6.1 for the supercells and the alignment of the band edges, and our DFT code for the host's permittivities, gap in HSE06 and competing phases, with our own scripts for the search, the relaxations and the size correction", "known_error": "As it's run here, against 45 measured levels of 3d metals on a site (19 in Si or Ge), this method was 0.21 eV off on average, or 17% of the gap (101% at worst), and mostly too high, where guessing mid-gap is 24% off. Any that it didn't find in the gap (8) count as at its edge. That missed our pass mark, since it often mistook the change from one guest to another. As it's run here, 30 levels of 3d metals were 0.19 eV from measured ones on average, or 22% of their mean depth, and mostly too high. Any that it didn't find in the gap (1) count as at its edge. The tests of the method as it's run here weren't blind: the calculation, and our rules for which values count, were refined after results on those cases had been seen, though nothing was fitted to them. With earlier builds and no larger supercell, a blind test passed our mark on 28 levels of Ti to Cu, nearly all in tetrahedral semiconductors, whose depths were 0.18 eV from measured ones on average (21% of the mean depth), though both in gaps of over 3.5 eV were 0.8 eV too high. Formation energies were checked only for 8 interstitial 3d metals in Si, and were 0.43 eV (16%) from measured ones on average, and mostly too low.", "formation_energies": "They are VASP's, all shifted by under 0.01 eV, which is our DFT code's difference from it on single points at a charge of −1, each with its own elements. That is because VASP's PAW files here are lighter."}, "values": {"host_band_gap_in_HSE06_eV": 1.48, "stable_charges": [0, -1], "further_charges_may_be_stable": true, "transition_levels": [{"charges": "0/-1", "above_valence_band_eV": 0.28, "below_conduction_band_eV": 1.21}], "formation_energy_with_fermi_level_at_valence_band_top_eV": {"0": 1.07, "-1": 1.35}, "formation_energy_with_fermi_level_in_mid_gap_eV": 0.61, "growth_for_these_energies": {"favours_the_defect": "most", "chemical_potentials_from_elements_at_0_K_eV": {"Mn": -1.03, "Al": -1.25}, "in_equilibrium_with": ["solid MnAs from the Materials Project", "solid AlAs from the Materials Project"]}, "unpaired_electrons": {"0": 4, "-1": 5}}, "bader_charges": {"method": "Bader's partition of r²SCAN's density in our DFT code, on VASP's structures and spins, in units of e. They are usually much smaller than formal charges.", "by_the_cell's_charge": {"0": {"guest": 0.94, "atom_that_it_replaces": 2.1, "nearest_neighbours": [{"element": "As", "count": 4, "mean_charge": -0.83, "in_the_perfect_crystal": -1.11}]}, "−1": {"guest": 0.94, "atom_that_it_replaces": 2.1, "nearest_neighbours": [{"element": "As", "count": 4, "mean_charge": -0.88, "in_the_perfect_crystal": -1.11}]}}}, "second_code": {"method": "Our DFT code repeated the stable states in r²SCAN as single points on VASP's structures and spins, with its own PAW files and its own energies of the elements. It then searched each for a lower electronic state, with the spin free and the atoms held. The structures, the band edges, any change in a larger supercell and any hydrogen-like estimate are taken from the first calculation, so those aren't checked.", "levels_above_valence_band": {"(0/−1)": {"VASP_eV": 0.28, "dft_eV": 0.28, "difference_as_percent_of_the_gap": 0.0}}, "formation_energy_from_the_elements_in_mid_gap": {"VASP_eV": 0.82, "dft_eV": 0.82, "difference_as_percent": 0.0}, "search_by_charge": {"0": "It found no state more than 0.05 eV lower.", "−1": "It found no state more than 0.05 eV lower."}}}, "HSE06": {"method": {"name": "HSE06 supercell at one k-point, with the atoms relaxed from where r²SCAN left them after a search in PBEsol, and corrected for its size, with r²SCAN's changes of energy in a larger supercell of 128 atoms at four k-points", "program": "Our DFT code, after the semilocal runs in VASP 6.6.1, with our own scripts for the search, the relaxations and the size correction", "known_error": "As it's run here, against 45 measured levels of 3d metals on a site (19 in Si or Ge), this method was 0.18 eV off on average, or 16% of the gap (101% at worst), where guessing mid-gap is 24% off. Any that it didn't find in the gap (7) count as at its edge. That missed our pass mark, since it often mistook the change from one guest to another. As it's run here, 30 levels of 3d metals were 0.18 eV from measured ones on average, or 21% of their mean depth. Any that it didn't find in the gap (5) count as at its edge. The tests of the method as it's run here weren't blind: the calculation, and our rules for which values count, were refined after results on those cases had been seen, though nothing was fitted to them."}, "values": {"host_band_gap_eV": 1.48, "stable_charges": [0, -1], "further_charges_may_be_stable": true, "transition_levels": [{"charges": "0/-1", "above_valence_band_eV": 0.27, "below_conduction_band_eV": 1.22, "doubt": "Its hole may be widely spread, which in so small a cell makes it too deep"}]}}, "DD-RSH-CAM": {"method": {"name": "DD-RSH-CAM supercell at one k-point, with the atoms relaxed from where r²SCAN left them after a search in PBEsol, and corrected for its size, with r²SCAN's changes of energy in a larger supercell of 128 atoms at four k-points", "program": "Our DFT code, after the semilocal runs in VASP 6.6.1, with our own scripts for the search, the relaxations and the size correction", "known_error": "As it's run here, against 42 measured levels of 3d metals on a site (19 in Si or Ge), this method was 0.23 eV off on average, or 19% of the gap (89% at worst), where guessing mid-gap is 24% off. Any that it didn't find in the gap (7) count as at its edge. That missed our pass mark, since it often mistook the change from one guest to another. It gave no value for 3 more. As it's run here, 27 levels of 3d metals were 0.44 eV from measured ones on average, or 51% of their mean depth. We count that as a miss. Any that it didn't find in the gap (7) count as at its edge. It gave no value for 3 more, which may be the harder ones. The tests of the method as it's run here weren't blind: the calculation, and our rules for which values count, were refined after results on those cases had been seen, though nothing was fitted to them."}, "values": {"host_band_gap_eV": 1.71, "stable_charges": [0, -1], "further_charges_may_be_stable": true, "transition_levels": [{"charges": "0/-1", "above_valence_band_eV": 0.27, "below_conduction_band_eV": 1.44, "doubt": "Its hole may be widely spread, which in so small a cell makes it too deep"}]}}}, "agreement": "The functionals r²SCAN, HSE06 and DD-RSH-CAM agree that this defect can turn negative (an acceptor level), and that it is stable at a charge of 0 and −1. A level counts here however deep it is, and needn't dope the crystal. Further charges may be stable in each. The one level that can be compared is (0/−1): r²SCAN, HSE06 and DD-RSH-CAM put it 19%, 18% and 16% of the way up their gaps, and differ by 3% of the gap. These results aren't independent: the hybrids start from r²SCAN's structures and spins, or from each other's, and try no other charge, and r²SCAN takes HSE06's band edges.", "formation_energy_from_the_elements_in_mid_gap": {"about": "The guest comes from its element at 0 K, and any atom that it replaces returns to its own, so no compound limits their chemical potentials. The Fermi level is in the middle of HSE06's gap, and each method has its own lowest charge there. The elements have r²SCAN's structures and magnetic orders in each method, but for weak moments and moves worth under 0.05 eV, and any change that r²SCAN found in a larger supercell is added in each. Unless it's noted otherwise, the r²SCAN and rev-vdW-DF2 values are VASP's, shifted by our DFT code's difference from it on single points in r²SCAN. The HSE06 value comes from the same code and supercells as its levels, with no dispersion forces. The rev-vdW-DF2 value comes from single points in VASP on r²SCAN's structures and spins, at each charge within 0.5 eV of the lowest in r²SCAN. HSE06's and rev-vdW-DF2's formation energies haven't been checked against measurements. HSE06's value rests on elemental Mn, and a hybrid is poorly suited to a magnetic metal.", "r²SCAN": {"program": "VASP, shifted towards our DFT code", "charge": -1, "energy_eV": 0.82}, "HSE06": {"program": "our DFT code", "charge": -1, "energy_eV": 0.35, "by_charge_with_fermi_level_at_valence_band_top_eV": {"0": 0.82, "−1": 1.09}}, "rev-vdW-DF2": {"program": "VASP, shifted towards our DFT code", "charge": -1, "energy_eV": 1.49}, "agreement": {"on_the_sign": "they agree", "spread_eV": 1.14, "spread_as_percent_of_the_mean_size": 129}}, "explaining_quantities": {"about": "These are for the first supercell, and the charges that came out stable, except those whose energy is only an estimate. Each functional relaxes from the last one's structure, and stops once it's predicted to gain under 8 meV more (16 in r²SCAN, after its first step), so distances may be a few hundredths of an Å off its own minimum, or still the last one's. One k-point can split bonds that should be equal, by as much as 6% for a soft centre in a narrow gap, and so a splitting of that size doesn't show a real distortion. A guest's move off its site may be false too. Orbitals are Kohn–Sham ones at the supercell's one k-point, which misses the band edges, and count from that functional's own valence-band top with no correction for the cell's charge, so they aren't transition levels. The nearest atoms needn't all be bonded.", "host_band_edges_on_r²SCAN's_structure_with_the_mean_potentials_aligned": {"r²SCAN": {"valence_band_top_eV": 0.0, "conduction_band_bottom_eV": 1.06}, "HSE06": {"valence_band_top_eV": -0.17, "conduction_band_bottom_eV": 1.31}}, "host_static_permittivity_in_r²SCAN_principal_values": [13.1, 13.1, 13.1], "r²SCAN": {"moments_and_shares": "within VASP's atomic spheres", "nearest_atoms_of_the_replaced_atom_Å": {"As": [2.45, 2.45, 2.45, 2.45]}, "by_charge": {"0": {"nearest_atoms_Å": {"As": [2.46, 2.46, 2.47, 2.47]}, "guest_off_its_site_Å": 0.04, "largest_move_of_a_host_atom_Å": 0.05, "the_cell's_moment_μB": 4, "moment_on_the_guest_μB": 4.03, "highest_filled_orbital": {"eV": 0.08, "percent_on_the_guest": 17}, "lowest_empty_orbital": {"eV": 0.19, "percent_on_the_guest": 19}}, "-1": {"nearest_atoms_Å": {"As": [2.48, 2.48, 2.48, 2.49]}, "guest_off_its_site_Å": 0.03, "largest_move_of_a_host_atom_Å": 0.04, "the_cell's_moment_μB": 5, "moment_on_the_guest_μB": 4.21, "highest_filled_orbital": {"eV": 0.15, "percent_on_the_guest": 19}, "lowest_empty_orbital": {"eV": 1.59, "percent_on_the_guest": 2}}}}, "HSE06": {"moments_and_shares": "Hirshfeld's and Voronoi's, in our DFT code", "nearest_atoms_of_the_replaced_atom_Å": {"As": [2.45, 2.45, 2.45, 2.45]}, "by_charge": {"0": {"nearest_atoms_Å": {"As": [2.49, 2.49, 2.49, 2.52]}, "guest_off_its_site_Å": 0.03, "largest_move_of_a_host_atom_Å": 0.07, "the_cell's_moment_μB": 4, "moment_on_the_guest_μB": 4.37, "highest_filled_orbital": {"eV": -0.04, "percent_on_the_guest": 7}, "lowest_empty_orbital": {"eV": 0.3, "percent_on_the_guest": 10}}, "-1": {"nearest_atoms_Å": {"As": [2.5, 2.5, 2.5, 2.51]}, "guest_off_its_site_Å": 0.02, "largest_move_of_a_host_atom_Å": 0.06, "the_cell's_moment_μB": 5, "moment_on_the_guest_μB": 4.49, "highest_filled_orbital": {"eV": 0.01, "percent_on_the_guest": 8}, "lowest_empty_orbital": {"eV": 2.01, "percent_on_the_guest": 1}}}}, "DD-RSH-CAM": {"moments_and_shares": "Hirshfeld's and Voronoi's, in our DFT code", "nearest_atoms_of_the_replaced_atom_Å": {"As": [2.44, 2.44, 2.44, 2.44]}, "by_charge": {"0": {"nearest_atoms_Å": {"As": [2.52, 2.52, 2.53, 2.55]}, "guest_off_its_site_Å": 0.03, "largest_move_of_a_host_atom_Å": 0.12, "the_cell's_moment_μB": 4, "moment_on_the_guest_μB": 4.61, "highest_filled_orbital": {"eV": -0.06, "percent_on_the_guest": 5}, "lowest_empty_orbital": {"eV": 0.35, "percent_on_the_guest": 6}}, "-1": {"nearest_atoms_Å": {"As": [2.53, 2.53, 2.53, 2.54]}, "guest_off_its_site_Å": 0.03, "largest_move_of_a_host_atom_Å": 0.1, "the_cell's_moment_μB": 5, "moment_on_the_guest_μB": 4.67, "highest_filled_orbital": {"eV": -0.03, "percent_on_the_guest": 5}, "lowest_empty_orbital": {"eV": 2.13, "percent_on_the_guest": 1}}}}}, "structure": {"host": {"relaxed_in": "r²SCAN", "relaxed_by": "our DFT code", "cell": {"a": 11.34}, "sites": [["Ga", "4a", 0, 0, 0], ["Ga", "24g", 0.0002, 0.25, 0.25], ["Al", "4b", 0.5, 0.5, 0.5], ["As", "16e", 0.3751, 0.3751, 0.3751], ["As", "16e", 0.875, 0.875, 0.875]], "starting_structure": "an ordered model of a disordered alloy, made by putting other elements into a structure from the Materials Project or the Crystallography Open Database and relaxing it with the learned potential PET-OMat"}, "defect_in_r²SCAN": {"supercell_vectors_Å": [[0.0, 11.34, 0.0], [-11.34, 0.0, 0.0], [0.0, 0.0, 11.34]], "the_16_nearest_atoms_from_the_guest_by_charge_Å": {"0": [["As", -1.43, 1.45, 1.38], ["As", 1.45, -1.44, 1.37], ["As", 1.42, 1.42, -1.43], ["As", -1.41, -1.42, -1.45], ["Ga", 0.05, -2.82, 2.81], ["Ga", -2.82, 0.05, 2.81], ["Ga", -2.82, -2.82, -0.03], ["Ga", 2.86, 0.02, 2.79], ["Ga", 0.02, 2.86, 2.79], ["Ga", -2.8, 0.04, -2.86], ["Ga", 0.04, -2.81, -2.86], ["Ga", -2.82, 2.88, -0.02], ["Ga", 2.88, -2.82, -0.02], ["Ga", 0.05, 2.86, -2.86], ["Ga", 2.86, 0.05, -2.86], ["Ga", 2.86, 2.86, -0.06]], "-1": [["As", -1.42, 1.47, 1.42], ["As", -1.42, -1.42, -1.47], ["As", 1.47, -1.42, 1.41], ["As", 1.44, 1.44, -1.44], ["Ga", -2.81, -2.82, -0.06], ["Ga", 0.06, -2.82, 2.82], ["Ga", -2.82, 0.06, 2.82], ["Ga", -2.81, 2.86, 0.0], ["Ga", -2.81, 0.0, -2.86], ["Ga", 0.0, -2.81, -2.86], ["Ga", 0.0, 2.86, 2.82], ["Ga", 2.86, 0.0, 2.82], ["Ga", 2.86, -2.81, 0.0], ["Ga", 0.05, 2.85, -2.85], ["Ga", 2.85, 2.85, -0.05], ["Ga", 2.85, 0.05, -2.85]]}}}, "notes": {"on all the methods": ["Charges from +4 to −4 were calculated, in a supercell of 64 atoms whose images lie 11.3 Å apart. There, at one mean-value k-point, away from Γ, VASP relaxed 58 defect structures with PBEsol, and then, with r²SCAN, the best at each charge that the defect held. A relaxation stops, often at its first step in the second functional, once it is predicted to gain under 4 meV more in the first or 8 meV in the second (16 after its first step), and that gain is counted. One that runs out of steps may have up to 50 meV left. The size correction (after Kumagai and Oba) uses a static permittivity of 13.1. Of the structures in PBEsol, 12 began from random distortions, at charges of +1, 0 and −1. Where PBEsol left other forms near the best there, the lowest few were relaxed in r²SCAN too. That stage found no clearly lower state that is counted.", "Only the nearest neighbours are listed, so longer bonds may be left out.", "Every value leaves out spin–orbit coupling, which in r²SCAN narrows the host's gap by 0.10 eV (10%).", "The host was relaxed with its symmetry kept. On a coarser k-mesh that both codes took, VASP's gap with the supercell's PAW files differs from our DFT code's in HSE06 by −0.015 eV (−1.0%), and in DD-RSH-CAM by −0.066 eV (−3.8%). The conduction-band bottom is set by our DFT code's gap, so depths below it from VASP's cells would change by as much against VASP's own.", "DD-RSH-CAM's share of exact exchange comes from the electronic permittivity in r²SCAN, and wasn't made self-consistent. Fitted to the screening in the random-phase approximation on r²SCAN's bands, its inverse range is 1.20 Å⁻¹.", "The search can still miss a lower structure. In 91 settled defects of a random sample, twelve further random starting structures at each charge that they held lowered the least energy at some Fermi level by over 0.1 eV in 11, in r²SCAN's first supercell. The median of those falls was 0.4 eV (17% of the gap), and the largest 1.9 eV. Counting unstable charges too, 27 of 424 states fell by over 0.1 eV. This record's values include no such further random structures.", "To scale any error here, 0.1 eV is 6.7% of this crystal's gap in HSE06. The tests and other runs of ours that the methods' notes cite mostly used earlier builds of the programs."], "on r²SCAN": ["Aligned by the mean electrostatic potential, HSE06's valence-band top lies 0.17 eV below r²SCAN's, and its conduction-band bottom 0.25 eV above r²SCAN's, whose gap is 1.06 eV with the supercell's settings. Unless it is said below, a deep level stays put while those edges move, so its depth changes by that edge's shift.", "With r²SCAN, VASP also relaxed the states that are stable or nearly so in a larger supercell, of 128 atoms whose images lie 16.0 Å apart, and corrected them likewise. That changed their energies by −0.02 eV at 0 and +0.01 eV at −1. In that cell they and the perfect crystal were last relaxed with four k-points in place of one, which by itself changed their energies by up to 0.01 eV, except that a state with a trapped or a widely spread carrier kept one, and takes that change from a state without it. The results include those changes, while the structures and the relaxation that follows a capture are the first cell's. Any other charge takes the change of the nearest one that was repeated. Counting from the valence-band top, the first cell alone gave (0/−1) at 0.24 eV.", "At a charge of 0 the hole has a wide orbital made of the band's own states, so that hole's energy is counted from the valence-band top, and moves with it from r²SCAN to HSE06.", "At a charge of 0, with four unpaired electrons and 89% of the atoms' spin on one Mn, it has 4 As at 2.47 Å, where Al had 4 As at 2.45 Å. At a charge of −1, with five unpaired electrons and 94% of the atoms' spin on one Mn, it has 4 As at 2.48 Å, where Al had 4 As at 2.45 Å.", "These energies put the crystal 2 meV per atom above its competing phases of other formulas, which is within the functional's error, so it is taken as level with them, which narrows the chemical potentials' range or fixes them.", "The following capture's numbers are only for information, and aren't settled, since a carrier has a wide orbital, which so small a cell confines. At a charge of 0 the defect can capture an electron from the conduction-band bottom, which frees 1.21 eV. The atoms then move, by 1.1 amu^½ Å in mass-weighted distance, and give 0.08 eV to phonons, so the emission peaks at 1.13 eV. They relax too little within the cell for the phonons' energy to be told from noise, but by a classical estimate the band is 0.15 eV wide at half its height at 300 K. As it came, that energy is 28 meV, for a Huang–Rhys factor of 2.9, which is only for information. The two states' parabolas cross 3.9 eV up, which is the classical barrier to capture without light. Any error in HSE06's gap passes into these energies.", "Where Mn has a partly filled d or f shell, its levels are less sure, since r²SCAN misplaces such a shell. At a charge of +2 a state with four unpaired electrons lay lowest in PBEsol, but had some of its charge in a band. So the one that was kept, with two unpaired electrons, may be an excited state, and that charge more stable than it seems. At a charge of +3 a state with five unpaired electrons lay lowest in PBEsol, but had some of its charge in a band. So the one that was kept, with one unpaired electron, may be an excited state, and that charge more stable than it seems.", "These further numbers aren't settled. A state at a charge of +1 isn't counted, since a carrier is too loosely held for this method to be trusted on its energy. If it is counted, then by r²SCAN's own states, at +4, +3, +2, +1, 0, −1, −2 and −3, (+1/0) lies 0.01 eV above the valence-band top. A carrier in a wide orbital is counted from its band edge there, and moves with it from r²SCAN to HSE06. The energy of so spread a hole depends on the cell. At its one k-point, the perfect crystal's highest filled level lies 0.19 eV below the valence-band top.", "With the Fermi level at the valence-band top, the formation energy is 1.69 eV at a charge of +2. By these runs that charge is never stable, and in a larger cell the defect may not keep it.", "No formation energy is given at a charge of +4, +3 or −2, where the spin that lay lowest in PBEsol had some of its charge in a band, so that the one that was kept may be an excited state.", "With the Fermi level less than 0.14 eV below the conduction-band bottom its energy is below zero, so it would form until it had pushed the Fermi level back.", "The chemical potentials rest on energies at 0 K in r²SCAN, by our DFT code, of the elements, the host and any competing phases, each relaxed within its symmetry and searched for lower magnetic states in small cells. Those phases were picked from lists of known and predicted crystals by earlier calculations and learned potentials' estimates, so one may have been missed. Unmeasured cells that seem to be only the host with a little of the guest weren't counted.", "The formation energy depends only on the difference between the two chemical potentials, and other pairs may give the same."], "on HSE06": ["Our DFT code then relaxed the perfect cell and eleven of the defect's structures in HSE06, on the same lattice. The perfect cell's atoms hardly moved. The valence-band top and the gap of 1.48 eV are HSE06's by our DFT code for the crystal's own cell, whose atoms were relaxed likewise, but on a k-mesh and with its symmetry kept. That hardly changed the gap.", "A carrier is widely spread in the hybrid. In so small a cell such a hole's exchange with itself and the size correction tend to make its level too deep, and it may really be shallow.", "At each structure's end our DFT code searched for a lower electronic state, with the net spin free. The atoms were held in that search, so it can miss a state that is lower only once they have moved. At a charge of +3 it found a state 0.28 eV lower, with a net moment of 5.0 μB, which isn't counted, since a carrier is in a band or a wide orbital there, which gains too much by exchange with itself in so small a cell. At a charge of +2 it found a state 0.15 eV lower, with a net moment of 4.0 μB, which isn't counted, since a carrier is in a band or a wide orbital there, which gains too much by exchange with itself in so small a cell. At a charge of −2 it found a state 1.64 eV lower, with a net moment of 4.0 μB, which isn't counted, since a carrier is in a band or a wide orbital there, which gains too much by exchange with itself in so small a cell.", "With r²SCAN, VASP also relaxed the states that are stable or nearly so in a larger supercell, of 128 atoms whose images lie 16.0 Å apart, and corrected them likewise. That changed their energies by −0.02 eV at 0 and +0.01 eV at −1. In that cell they and the perfect crystal were last relaxed with four k-points in place of one, which by itself changed their energies by up to 0.01 eV, except that a state with a trapped or a widely spread carrier kept one, and takes that change from a state without it. HSE06 wasn't run in that cell, and its energies at those charges are given the same changes. Any other charge takes the change of the nearest one that was repeated.", "As the Fermi level rises through the gap, the defect's charge goes from 0 to −1. (0/−1) lies 0.27 eV above the valence-band top and 1.22 eV below the conduction-band bottom. No positive state was found to be stable in the gap (though the crossing (+2/0) lies only 0.28 eV inside the valence band).", "Counting from the valence-band top, the study from r²SCAN's energies, in the same gap, has (0/−1) at 0.28 eV.", "At a charge of 0, with four unpaired electrons and 88% of the atoms' spin on one Mn, it has 4 As at 2.49 to 2.52 Å, where Al had 4 As at 2.45 Å. At a charge of −1, with five unpaired electrons and 90% of the atoms' spin on one Mn, it has 4 As at 2.50 Å, where Al had 4 As at 2.45 Å.", "In HSE06 some of the charge is in a band at a charge of +4, so that state is left out.", "The defect's own relaxation in HSE06 gained 0.03 eV at +3, 0.03 eV at +2, 0.02 eV at 0, 0.01 eV at −1 and 0.08 eV at −2. At a charge of 0 a carrier has a wide orbital, which in so small a cell gains up to 0.09 eV too much by exchange with itself, so it may be bound that much less.", "The following capture's numbers are only for information, and aren't settled, since a carrier has a wide orbital, which so small a cell confines. At a charge of 0 the defect can capture an electron from the conduction-band bottom, which frees 1.22 eV. The atoms then move, by 1.2 amu^½ Å in mass-weighted distance, and give 0.07 eV to phonons, so the emission peaks at 1.14 eV. They relax too little within the cell for the phonons' energy to be told from noise, but by a classical estimate the band is 0.14 eV wide at half its height at 300 K. As it came, that energy is 28 meV, for a Huang–Rhys factor of 2.6, which is only for information. The two states' parabolas cross 4.5 eV up, which is the classical barrier to capture without light. Any error in HSE06's gap passes into these energies.", "Where Mn has a partly filled d or f shell, its levels are less sure, since its starting structures and spins come from semilocal functionals, and a hybrid too can misplace such a shell.", "These further numbers aren't settled. A state at a charge of +1 isn't counted, since a carrier is held only weakly or loosely, and a distortion that wasn't calculated might trap it. If it is counted, then by HSE06's own states, at +4, +3, +2, +1, 0, −1 and −2, (+1/0) lies 0.01 eV above the valence-band top. The energy of so spread a hole depends on the cell. At its one k-point, the perfect crystal's highest filled level lies 0.22 eV below the valence-band top, and the hole gains up to 0.09 eV by exchange with itself."], "on DD-RSH-CAM": ["Our DFT code then relaxed the perfect cell and eleven of the defect's structures in DD-RSH-CAM, on the same lattice. The perfect cell's atoms moved by up to 0.01 Å, which gained 0.00 eV, and the defect's structures were given the same moves beforehand. The valence-band top and the gap of 1.71 eV are DD-RSH-CAM's by our DFT code for the crystal's own cell, whose atoms were relaxed likewise, but on a k-mesh and with its symmetry kept. That hardly changed the gap. DD-RSH-CAM's share of exact exchange falls from 100% at short range to 9% at long range, which is the inverse of the crystal's electronic permittivity, and is half way between at 0.4 Å.", "A carrier is widely spread in the hybrid. In so small a cell such a hole's exchange with itself and the size correction tend to make its level too deep, and it may really be shallow.", "At each structure's end our DFT code searched for a lower electronic state, with the net spin free. The atoms were held in that search, so it can miss a state that is lower only once they have moved. At a charge of +3 it found a state 0.33 eV lower, with a net moment of 5.0 μB, which isn't counted, since a carrier is in a band or a wide orbital there, which gains too much by exchange with itself in so small a cell. At a charge of +2 it found a state 0.17 eV lower, with a net moment of 4.0 μB, which isn't counted, since a carrier is in a band or a wide orbital there, which gains too much by exchange with itself in so small a cell.", "With r²SCAN, VASP also relaxed the states that are stable or nearly so in a larger supercell, of 128 atoms whose images lie 16.0 Å apart, and corrected them likewise. That changed their energies by −0.02 eV at 0 and +0.01 eV at −1. In that cell they and the perfect crystal were last relaxed with four k-points in place of one, which by itself changed their energies by up to 0.01 eV, except that a state with a trapped or a widely spread carrier kept one, and takes that change from a state without it. DD-RSH-CAM wasn't run in that cell, and its energies at those charges are given the same changes. Any other charge takes the change of the nearest one that was repeated.", "As the Fermi level rises through the gap, the defect's charge goes from 0 to −1. (0/−1) lies 0.27 eV above the valence-band top and 1.44 eV below the conduction-band bottom. No positive state was found to be stable in the gap (though the crossing (+2/0) lies only 0.24 eV inside the valence band).", "Counting from the valence-band top, the study from r²SCAN's energies, in HSE06's gap of 1.5 eV, has (0/−1) at 0.28 eV. That puts (0/−1) 1.21 eV below HSE06's conduction-band bottom.", "At a charge of 0, with four unpaired electrons and 87% of the atoms' spin on one Mn, it has 4 As at 2.52 to 2.55 Å, where Al had 4 As at 2.44 Å. At a charge of −1, with five unpaired electrons and 93% of the atoms' spin on one Mn, it has 4 As at 2.53 Å, where Al had 4 As at 2.44 Å.", "In DD-RSH-CAM some of the charge is in a band at a charge of +4 and −2, so those are left out.", "The defect's own relaxation in DD-RSH-CAM gained 0.11 eV at +3, 0.13 eV at +2, 0.10 eV at 0 and 0.05 eV at −1. At a charge of 0 a carrier has a wide orbital, which in so small a cell gains up to 0.15 eV too much by exchange with itself, so it may be bound that much less.", "The following capture's numbers are only for information, and aren't settled, since a carrier has a wide orbital, which so small a cell confines. At a charge of 0 the defect can capture an electron from the conduction-band bottom, which frees 1.44 eV. The atoms then move, by 1.0 amu^½ Å in mass-weighted distance, and give 0.07 eV to phonons, so the emission peaks at 1.37 eV. They relax too little within the cell for the phonons' energy to be told from noise, but by a classical estimate the band is 0.14 eV wide at half its height at 300 K. As it came, that energy is 29 meV, for a Huang–Rhys factor of 2.3, which is only for information. The two states' parabolas cross 7.1 eV up, which is the classical barrier to capture without light. Any error in DD-RSH-CAM's gap passes into these energies.", "Where Mn has a partly filled d or f shell, its levels are less sure, since its starting structures and spins come from semilocal functionals, and a hybrid too can misplace such a shell.", "These further numbers aren't settled. A state at a charge of +1 isn't counted, since a carrier is held only weakly or loosely, and a distortion that wasn't calculated might trap it. If it is counted, then by DD-RSH-CAM's own states, at +4, +3, +2, +1, 0, −1 and −2, (+1/0) lies 0.04 eV above the valence-band top. The energy of so spread a hole depends on the cell. At its one k-point, the perfect crystal's highest filled level lies 0.22 eV below the valence-band top, and the hole gains up to 0.15 eV by exchange with itself."]}, "run_times": ["HSE06 single point, with a search for lower states, in our DFT code, 2 runs (64 atoms): 328 to 534 s each on 8 vCPUs (AMD EPYC, Intel Xeon).", "HSE06 relaxation, with a search for lower states, in our DFT code, 12 runs (64 atoms): 191 to 2,316 s each on 8 vCPUs (AMD EPYC, Intel Xeon).", "HSE06 band edges of the host in our DFT code, 2 runs (16 atoms): 33 s each on 16 vCPUs (AMD EPYC).", "HSE06 relaxation of the host's own cell in our DFT code (16 atoms): 37 s on 16 vCPUs (Intel Xeon).", "DD-RSH-CAM single point, with a search for lower states, in our DFT code, 2 runs (64 atoms): 414 to 961 s each on 8 vCPUs (AMD EPYC, Intel Xeon).", "DD-RSH-CAM relaxation, with a search for lower states, in our DFT code, 12 runs (64 atoms): 244 to 3,214 s each on 8 vCPUs (AMD EPYC, Intel Xeon).", "DD-RSH-CAM band edges of the host in our DFT code, 2 runs (16 atoms): 34 to 36 s each on 16 vCPUs (AMD EPYC).", "DD-RSH-CAM relaxation of the host's own cell in our DFT code (16 atoms): 61 s on 8 vCPUs (AMD EPYC).", "HSE06 single point of a reference in our DFT code, 2 runs (1 to 29 atoms): 7 to 716 s each on 8 vCPUs (AMD EPYC).", "r²SCAN single point, with a search for lower states, in our DFT code, 3 runs (64 atoms): 202 to 395 s each on 8 vCPUs (Intel Xeon).", "r²SCAN single point of a reference in our DFT code, 2 runs (1 to 29 atoms): 4 to 75 s each on 8 vCPUs (AMD EPYC)."]}